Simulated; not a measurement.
{"formula": "NaMnAlF6", "space_group": "P-31c", "property": "refractive index and optical absorption", "method": {"name": "r²SCAN+U by independent particles, moved to HSE06's gap, without excitons, local fields, phonons or spin–orbit coupling", "program": "dft", "known_error": "We have no test on magnets, and in our tests on 54 other crystals with direct gaps over 1.2 eV, it missed the refractive index measured below the gap by 3% on average."}, "notes": ["In a magnet one shift for all transitions is crude, and those within an ion's own shell, which colour many such crystals, are missing.", "The onsets share the error of HSE06's gap. We have no test on such salts of divalent manganese, and in our tests on ten ionic halides without moments, to which it gave 4 to 6 eV, HSE06 was 1.1 to 2.6 eV narrower than the measured band gap.", "The remaining notes are on the crystal's structure and ground state.", "In our tests on five chlorides and bromides, the gap in r²SCAN with a U was up to 1.5 eV too narrow. We have tested no fluoride, whose gap may be several eV too narrow.", "r²SCAN+U can choose the wrong magnetic order, or give one to a crystal that really has none."], "caution": "Some of these results are doubtful; see the notes after them.", "values": {"refractive_index_at_long_wavelengths": 1.41, "electronic_permittivity": 1.99, "refractive_index_at_589_nm": 1.42, "refractive_index_at_589_nm_by_polarisation": {"across c": 1.42, "along c": 1.41}, "birefringence_at_long_wavelengths": 0.01, "birefringence_at_589_nm": 0.011, "abbe_number": 100, "onset_of_direct_absorption_at_1_per_μm_eV": 7.8, "onset_above_band_gap_eV": 1.32, "onset_of_direct_absorption_at_10_per_μm_eV": 9.52, "direct_absorption_at_589_nm_per_μm": 0, "efficiency_of_an_ideal_solar_cell_0.5_μm_thick_by_direct_absorption_percent": 0.0}, "structure": {"cell": {"a": 5.234, "c": 8.795}, "sites": [["Na", "2c", "1/3", "2/3", 0.25], ["Mn", "2b", 0, 0, 0], ["Al", "2d", "2/3", "1/3", 0.25], ["F", "12i", 0.0589, 0.3723, 0.6321]], "relaxed_in": "r²SCAN+U (U = 1.7 eV on Mn)", "starting_structure": "a calculated one from the Alexandria database"}, "ground_state": {"method": "r²SCAN+U", "program": "dft", "energy_above_hull_meV_per_atom": 18, "magnetic_order": "antiferromagnetic", "kind_of_order_is_decided_in_this_method": false}, "notes_on_the_results": {"notes": ["Every transition is moved up by 1.16 eV, which makes the least direct gap 6.47 eV, as in HSE06. That is also its band gap.", "The transition across r²SCAN+U's least direct gap, at Γ, is forbidden or nearly so: its Kane energy 2|p|²/m is under 0.01 eV. The first transition at that point whose mean Kane energy is 1 eV or more lies 2.17 eV higher.", "Direct absorption that is under 1 per μm, but can still matter in a thick piece, begins at the least direct gap of 6.47 eV.", "Some polarisation reaches 1 per μm at 7.39 eV, but from 7.42 to 7.77 eV none does, and only at 7.93 eV do they all. By axis, it is first reached at 7.78 eV across c and 7.39 eV along c. In between, the strongest absorption falls back to 0.65 per μm, at 7.55 eV.", "Up to 13 eV, the mean ε₂, smoothed by 0.1 eV, has peaks of 0.81 at 9.8 eV, 1.3 at 11.4 eV and 1.3 at 12.3 eV.", "A weaker band lies below the main absorption, and the onset at 1 per μm may be either's.", "The remaining notes are on the crystal's structure and ground state.", "The magnetic order is undecided, since the lowest states are too close to rank with confidence.", "The gap depends on the order: in r²SCAN+U and on the same k-points, another state, with a net moment of 5.0 μB per formula unit, has a gap that is 0.42 eV narrower."]}, "run_times": {"this_property": ["HSE06 single point (18 atoms, 24 k-points, spin-polarised): 28 s on 16 vCPUs (Intel Xeon).", "r²SCAN+U single point with independent-particle optics (18 atoms, 245 k-points, 128 bands, k·p interpolation between the k-points, spin-polarised): 22 s on 16 vCPUs (AMD EPYC).", "r²SCAN+U single point with independent-particle optics (18 atoms, 245 k-points, 1 k-point for the optics, 42 empty bands, spin-polarised): 32 s on 16 vCPUs (Intel Xeon).", "Together these used 22 vCPU-minutes."]}}